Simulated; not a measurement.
{"formula": "Zr7Zn", "space_group": "P4/mmm", "property": "orbital make-up of the electronic states", "method": {"name": "r²SCAN, with Löwdin's projections of the states", "program": "our DFT code", "known_error": "In our tests on 61 crystals, our DFT code and VASP agreed within 0.05 eV on a centre and 1 point on a share nine times in ten, but another choice of orbitals often changes a share by 10 to 60% of itself, and typically moves a centre by 0.1 eV, or by 0.3 for an early metal's d and 0.7 for a metal's p."}, "notes": ["Our DFT code projects the states on free atoms' orbitals, made orthogonal by Löwdin's method, and our own script averages over energy, so counts and shares are approximate.", "A shell's centre is the mean energy of the middle 80% of its filled states, over all its element's atoms, and its marks are the means around their 10% and 90% points. Its count includes its share of the bonds, so a formally empty shell has one too.", "In our tests against measurement (in arXiv:1505.05245 and arXiv:2007.11150), r²SCAN put the d states of Zn and Cd 1.6 to 3.2 eV too high.", "Energies are from the Fermi level, and states are counted down to −17 eV. A shell may have gaps between its marks, so its centre is a mean and needn't be a level. Weight in a distant band can pull a mark far out, and the centre too.", "Densities of states are of both spins, and are converged to about 5%, except beside narrow peaks and in dips. Those at the Fermi level are averaged over about 0.1 eV, so beside a steep edge they take in its tail.", "The rest of the states lies in shells that aren't named, such as most elements' outer s, or in no orbital, as between the atoms. Most metals' empty p shells aren't projected on, so their neighbours' counts and shares take in part of that weight."], "values": {"filled_shells": {"Zr 4d": {"electrons_per_atom": 3.2, "centre_eV": -1.4, "lower_mark_eV": -2.8, "upper_mark_eV": -0.3}, "Zn 3d": {"electrons_per_atom": 9.9, "centre_eV": -6.84, "lower_mark_eV": -6.9, "upper_mark_eV": -6.8}}, "states_at_the_fermi_level_per_eV_per_atom": 1.1, "mean_states_per_eV_per_atom_in_ranges_from_the_fermi_level": {"−1.5 to 0 eV": 1.18, "−0.3 to 0 eV": 1.03, "0 to 0.3 eV": 1.21, "0 to 1.5 eV": 1.12}, "shares_at_the_fermi_level_percent": {"Zr 4d": 85, "the rest": 14}, "states_at_the_fermi_level_per_eV_per_atom_of_its_element": {"Zr 4d": 1.08, "Zn 3d": 0.014}}, "structure": {"cell": {"a": 4.437, "c": 8.933}, "sites": [["Zr", "1a", 0, 0, 0], ["Zr", "1b", 0, 0, 0.5], ["Zr", "1c", 0.5, 0.5, 0], ["Zr", "4i", 0, 0.5, 0.2583], ["Zn", "1d", 0.5, 0.5, 0.5]], "relaxed_in": "r²SCAN", "starting_structure": "a calculated one from the Alexandria database"}, "ground_state": {"method": "r²SCAN", "program": "our DFT code", "energy_above_hull_meV_per_atom": 68, "magnetic_order": "none"}, "notes_on_the_results": {"notes": ["Within 1.5 eV of the Fermi level the density of states, per eV and atom and averaged over about 0.1 eV, is highest (1.37) at −1.00 eV. It stays above half of that from −2.68 to +1.48 eV, which reaches beyond those 1.5 eV. Within 1.5 eV of the Fermi level it is lowest (0.68) at the upper end of that range."]}, "run_times": {"this_property": ["Our DFT code, r²SCAN single point with density of states (8 atoms, 256 k-points, 1,800-point k-mesh for the density of states): 13 s on 16 vCPUs (AMD EPYC)."]}}